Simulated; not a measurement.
{"formula": "CaCrO3", "space_group": "Pnma", "property": "surface energy and band edges", "of": {"face": "(0 1 0)", "terminations": ["O, with Cr at 0.27 Å beneath it as cut", "CaO, with O at 1.58 Å beneath it as cut"]}, "method": {"name": "r²SCAN+U (U = 1 eV on Cr) on a slab, with HSE06 for the band edges that are marked so", "program": "dft", "known_error": "Magnets with a gap are untested, and on ten faces of other crystals ionisation energies were on average 0.8 eV too low in r²SCAN and 0.4 eV off in HSE06, and up to 1.7 and 1.1 too low. No slab in those tests had a U."}, "notes": ["The slab was started in the crystal's magnetic order, and no other was tried at the face.", "The moments are sizes, for each element's outermost atoms, however deep those lie. Each is within a sphere whose radius is about 0.4 of its atom's shortest bond, so a change in that bond at the face changes the value by that alone.", "The cut breaks 21.2 Ca–O (2.34 to 2.59 Å) and 7.1 Cr–O (1.89 Å) bonds per nm², for the two new faces together.", "The slab's two sides differ, so its energy and stress are their means, and any pair of numbers is in the order of the terminations.", "The slab is bare and stoichiometric. A learned potential (PET-OMat) chose its cut and starting positions, from which r²SCAN+U relaxed it, with its middle held. A reconstruction may have been missed.", "The remaining notes are on the crystal's structure and ground state.", "r²SCAN+U can choose the wrong magnetic order, or give one to a crystal that really has none."], "caution": "Some of these results are doubtful; see the notes after them.", "values": {"mean_surface_energy_J_per_m2": 1.27, "ionisation_energy_eV": [5.92, 3.53], "electron_affinity_eV": [5.28, 2.89], "ionisation_energy_hse06_eV": [7.23, 4.54], "electron_affinity_hse06_eV": [5.16, 2.48], "mean_tensile_surface_stress_averaged_over_directions_N_per_m": 1.7, "outer_atoms_move_out_from_slab_middle_A": [{"O": 0.0}, {"Ca": -0.21, "O": 0.03}], "moment_within_spheres_of_topmost_atoms_μB": [{"Cr": 1.49}, {"Cr": 1.62}], "their_moment_within_spheres_in_the_crystal_μB": [{"Cr": 1.63}, {"Cr": 1.63}]}, "structure": {"cell": {"a": 5.376, "b": 7.401, "c": 5.272}, "sites": [["Ca", "4c", 0.0398, 0.25, 0.4931], ["Cr", "4a", 0, 0, 0], ["O", "4c", 0.4861, 0.25, 0.5682], ["O", "8d", 0.2065, 0.536, 0.7178]], "relaxed_in": "r²SCAN+U (U = 1 eV on Cr)", "starting_structure": "a calculated one from the Materials Project", "slab": {"atoms": 60, "thickness_A": 22.2, "surface_cell": {"a": 5.27, "b": 5.38, "gamma": 90.0}}}, "ground_state": {"method": "r²SCAN+U", "program": "dft", "energy_above_hull_meV_per_atom": 46, "magnetic_order": "antiferromagnetic"}, "notes_on_the_results": {"notes": ["In HSE06 the crystal and the slab may have their open shells in different states, so its band edges are less sure.", "In the slab's middle, the orbitals that have a U started from the crystal's own filling. Near its faces they went on from a thinner slab's, which had started from that too. The free atoms were slightly shaken. Some or all of the outer Cr ions ended in another filling than the crystal's. The outer ions' other fillings weren't searched, and one may lie lower.", "The remaining notes are on the crystal's structure and ground state.", "In our tests on oxides of tetravalent or pentavalent Cr, so narrow a gap in r²SCAN with a U was typically a quarter of HSE06's. So it may be several times too narrow, though the only one that we could set against measurement was too wide."]}, "run_times": {"this_property": ["The learned potential PET-OMat, first guess at the structure, which DFT may not use (20 atoms): 8 s on 4 vCPUs (Intel Xeon).", "The learned potential PET-OMat, screening and relaxations of candidate slabs, 4 runs: from 1.8 min (at most 96 atoms, 1 face) to 7.2 min (at most 200 atoms, 2 faces) on 16 vCPUs (Intel Xeon), summing to 16 min.", "r²SCAN+U relaxation in a fixed cell, 7 runs (spin-polarised): from 77 s (20 atoms, 168 k-points, 6 steps) to 7.7 min (60 atoms, 15 k-points, cell with vacuum, 9 steps) on 16 vCPUs, summing to 26 min.", "r²SCAN+U single point, 10 runs (spin-polarised): from 13 s (20 atoms, 180 k-points) to 4.5 min (60 atoms, 36 k-points, cell with vacuum) on 16 vCPUs (AMD EPYC), summing to 16 min.", "r²SCAN+U single point (60 atoms, 121 k-points, spin-polarised, cell with vacuum): 8.7 min on 32 vCPUs (AMD EPYC).", "r²SCAN+U single point with band energies, 2 runs (spin-polarised): 16 s (20 atoms, 96 k-points, bands at 1 k-point) and 4.5 min (60 atoms, 36 k-points, bands at 38 k-points, cell with vacuum) on 16 vCPUs (AMD EPYC).", "r²SCAN+U single point with band energies (20 atoms, 32 k-points, bands at 1 k-point, spin-polarised): 20 s on 4 vCPUs (AMD EPYC).", "HSE06 single point with band energies (20 atoms, 32 k-points, bands at 2 k-points, spin-polarised): 78 s on 16 vCPUs (AMD EPYC).", "HSE06 single point (40 atoms, 12 k-points, spin-polarised, cell with vacuum): 1.9 h on 16 vCPUs (AMD EPYC).", "Together these used 53 vCPU-hours.", "These runs were for 3 cuts of its faces together."]}}